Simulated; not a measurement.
{"material": "amorphous Ti₈₈Si₁₂ oxide", "nominal_atomic_percent": {"O": 66.67, "Si": 4.0, "Ti": 29.33}, "how_its_cells_were_made": "The learned potential PET-MAD-S 1.6 cooled 6 melts of about 99 atoms (starting temperature 2900 to 3300 K) at 63 to 72 K/ps, with its pressure corrected to DFT's, to 45% of their starting temperature, and then to 300 K in a few ps. VASP, in r²SCAN+rVV10 without spin, then relaxed each glass's atoms and volume at 0 K. Springs kept the hot anions from pairing. So fast a quench leaves more disorder than a real glass has, and the composition may really crystallise or unmix.", "cells": 6, "density": {"method": "The volume that VASP's r²SCAN+rVV10 gave after the learned potential's quench.", "known_error": "It was 4% from the measured density (root mean square) in 45 oxide glasses and dense films.", "g_per_cm3": 3.72}, "thermal_conductivity": {"method": "Calculated by the harmonic theory of Allen and Feldman, in r²SCAN+rVV10 without spin, by our plane-wave PAW DFT code. That relaxed each cell's atoms again at its volume, to 0.003 eV/Å, and found its force constants by perturbation theory, at 500 eV and Γ. They were interpolated to 4×4×4 wavevectors, with the long-ranged forces of the Born charges. A mode's diffusivity sums its couplings to the others by the heat flux, and we gave that sum's delta function a Gaussian's standard deviation of 1.2 to 1.3 meV, which is four spacings of the lower half of the modes. The modes have Bose–Einstein statistics, and the structure is frozen at every temperature. Anharmonicity, the long free paths of sound waves, any electrons' heat and a film's interfaces are left out.", "known_error": "It usually reads low, and it failed its check on films. For about 55 bulk oxide glasses at room temperature, it gave a median 0.8 of the measured value, and 0.65 to 1.1 for eight in ten. About a quarter of those were measured as diffusivities, which we multiplied by our own heat capacities. For 19 oxide and nitride films the median was 0.8 too, but that range was 0.5 to 1.6, and it predicted the changes between one laboratory's films no better than assuming none. In–Zn and In–Ga–Zn oxides read 0.45 to 0.75, and no oxide of Hf or Zr could be checked. Other temperatures are nearly unchecked, and the cold values can be much lower still, as Si₃N₄'s was at 100 K.", "numerical_tests": "In tests on three to fourteen oxide cells each, other k-points, a higher cutoff or HSE06 moved the value at 300 K by under 2%. Twice the atoms moved Al₂O₃'s by 2%, and SiO₂'s by −1 ± 8%. VASP's force constants, with our own sum, agreed within 3% in two cells.", "cautions": ["Some of these results are doubtful; see the notes after them."], "at_300_k_w_per_m_k": 1.16, "its_standard_error_over_the_cells": 0.03, "by_cell_at_300_k_w_per_m_k": {"1": 1.16, "2": 1.29, "3": 1.09, "4": 1.2, "5": 1.1, "6": 1.11}, "thermal_diffusivity_at_300_k_mm2_per_s": 0.454, "by_temperature_w_per_m_k": {"100 K": 0.517, "150 K": 0.76, "200 K": 0.937, "250 K": 1.06, "300 K": 1.16, "400 K": 1.28, "500 K": 1.34, "600 K": 1.38}, "notes_on_the_results": {"cautions": ["In cells 2 and 3, some interpolated modes away from Γ are imaginary, and are left out.", "In cell 2, halving or doubling the Gaussian changes the value at 100 K by 10%."]}}, "minimum_thermal_conductivity": {"method": "Cahill and Pohl's formula, for comparison, with the speeds of sound from Voigt's averages of VASP's r²SCAN+rVV10 elastic constants. For those a learned potential proposed how the ions follow a strain.", "known_error": "For about 75 oxides and nitrides, the value at 300 K was a median 1.0 times the measured one, and 0.7 to 1.6 for eight in ten. Such cells' Young's moduli average about a fifth under the measured ones, so the speeds are probably a tenth low.", "longitudinal_and_transverse_speeds_km_per_s": [6.22, 3.43], "at_300_k_w_per_m_k": 1.2, "at_high_temperature_w_per_m_k": 1.4}, "thermodynamics": {"method": "Our harmonic sums over the same r²SCAN+rVV10 modes of our DFT code, at constant volume.", "known_error": "They weren't checked against measurements. They leave out anharmonicity, expansion, the glass transition and the configurational entropy.", "heat_capacity_j_per_g_k": {"100 K": 0.241, "150 K": 0.394, "200 K": 0.518, "250 K": 0.612, "300 K": 0.684, "400 K": 0.779, "500 K": 0.835, "600 K": 0.87}, "vibrational_entropy_at_300_k_j_per_k_and_mole_of_atoms": 16.6, "zero_point_energy_mev_per_atom": 78.5}, "vibrations": {"method": "Our sums over the same harmonic r²SCAN+rVV10 modes and Allen–Feldman diffusivities of our DFT code, with the cells pooled. A participation ratio is 1 where all atoms share a mode's energy equally.", "known_error": "They weren't checked against measurements. In four cells of various glasses, VASP's wavenumbers agreed within about 5 cm⁻¹ (root mean square). So small a cell describes the lowest band poorly, and overstates a localised mode's participation ratio.", "columns": ["per cent of the modes", "their mean diffusivity in mm²/s", "per cent of the conductivity at 300 K", "their mean participation ratio at Γ", "per cent of the infrared intensity at Γ, by the Born charges of every cell"], "by_wavenumber_per_cm": {"0 to 100": [4.6, 0.908, 12.9, 0.38, 0.6], "100 to 200": [15.1, 0.566, 25.4, 0.45, 4.2], "200 to 300": [17.2, 0.475, 22.6, 0.47, 12.5], "300 to 400": [15.6, 0.403, 15.6, 0.48, 19.0], "400 to 500": [13.7, 0.335, 9.9, 0.43, 19.3], "500 to 600": [11.5, 0.313, 6.5, 0.38, 16.9], "600 to 700": [8.1, 0.277, 3.3, 0.31, 10.1], "700 to 800": [5.1, 0.338, 2.0, 0.29, 5.9], "800 to 900": [4.3, 0.278, 1.1, 0.19, 5.2], "900 to 1000": [3.5, 0.239, 0.6, 0.11, 4.3], "1000 to 1100": [1.3, 0.112, 0.1, 0.05, 1.8], "1100 to 1200": [0.1, 0.027, 0.0, 0.02, 0.1]}}, "dielectric_response": {"method": "Perturbation theory in r²SCAN+rVV10 by our DFT code, on a shifted 2×2×2 mesh, with the ions' part from the harmonic modes at Γ. One soft mode can dominate that part in a cell, so these are medians over every cell.", "known_error": "These weren't themselves checked against measurements. In 356 oxide cells both constants were a median 2% above those of a method in VASP, whose static constant erred by about 25% against measured oxides. That one was 1.6 to 1.8 times too high for five of nine films with much La or Zr, and only 0.4 to 0.6 of the four highest measured constants, those of Nb₂O₅, SrTa₂O₆, LaLuO₃ and a bismuth borate.", "electronic_dielectric_constant": 5.08, "static_dielectric_constant": 24.6, "mean_born_charges_e": {"O": -2.53, "Si": 4.19, "Ti": 5.18}}, "run_times": ["r²SCAN+rVV10 relaxation, perturbation theory with a field and Allen–Feldman sums in our DFT code, 6 runs (99 atoms): 455 to 547 s each on 16 vCPUs (AMD EPYC)."]}